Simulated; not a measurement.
{"formula": "Na3Al(HPO4)(PO4)(OH)", "space_group": "C2/m", "property": "Seebeck coefficient against doping and temperature", "of": {"carriers": "holes"}, "method": {"name": "Boltzmann equation at a constant relaxation time, on HSE06's bands with spin–orbit coupling, as our own script fitted them to its levels and r²SCAN's", "program": "The DFT code and BoltzTraP2 26.3.1", "known_error": "In our only tests with gaps over 1 eV in r²SCAN, on three oxides and TiCoSb, whose gaps reach 2.2 eV, it fell short of all 14 measured coefficients, typically by a third."}, "notes": ["BoltzTraP2 interpolated the bands from 93 k-points that symmetry leaves distinct, and misses further points near the edges by about 1 meV.", "Each mass is that of one parabolic band with as many holes and the same conductivity or Seebeck coefficient.", "The values without an axis are for grains of all orientations side by side. In so low a symmetry the axes are the conductivity's principal ones, which are found anew at each doping and temperature.", "While one sign of carrier conducts, the coefficient depends on how the relaxation time changes with energy, and not on its length. The second set of values has scattering in proportion to the density of states, which in doped crystals missed measurements by more, nearly always falling short, and sometimes had the wrong sign.", "Doping only moves the Fermi level in the static crystal's bands, which is crude at 10²¹ per cm³. Phonon drag and polarons are left out, and whether the crystal can be so doped or so heated isn't calculated.", "The remaining notes are on the crystal's structure and ground state.", "The gap in r²SCAN is typically 20 to 30% too narrow, by our tests."], "caution": "Some of these results are doubtful; see the notes after them.", "structure": {"cell": {"a": 15.23, "b": 7.046, "c": 7.018, "beta": 96.65}, "sites": [["Na", "4e", 0.25, 0.25, 0], ["Na", "4h", 0, 0.2349, 0.5], ["Na", "4i", 0.3874, 0, 0.7866], ["Al", "4f", 0.25, 0.25, 0.5], ["H", "4i", 0.0612, 0, 0.8971], ["H", "4i", 0.1916, 0, 0.6789], ["P", "4i", 0.1201, 0, 0.207], ["P", "4i", 0.3782, 0, 0.2752], ["O", "4i", 0.0264, 0, 0.2604], ["O", "4i", 0.1197, 0, 0.9791], ["O", "4i", 0.2414, 0, 0.6059], ["O", "4i", 0.3338, 0, 0.0697], ["O", "4i", 0.4781, 0, 0.2876], ["O", "8j", 0.1511, 0.321, 0.6163], ["O", "8j", 0.1715, 0.1799, 0.2733]], "relaxed_in": "r²SCAN", "starting_structure": "a calculated one from the Materials Project"}, "values": {"net_doping_per_cm3": [1e+18, 1e+19, 1e+20, 1e+21], "seebeck_coefficient_microvolt_per_K": {"300 K": [745, 547, 347, 135], "600 K": [765, 567, 367, 162], "900 K": [810, 611, 413, 218]}, "seebeck_coefficient_with_scattering_by_density_of_states_microvolt_per_K": {"300 K": [753, 555, 356, 148], "600 K": [794, 595, 397, 198], "900 K": [846, 647, 449, 256]}, "seebeck_coefficient_by_axis_microvolt_per_K": {"best conducting": {"300 K": [742, 543, 344, 132], "600 K": [757, 558, 359, 151], "900 K": [790, 592, 393, 195]}, "second": {"300 K": [758, 560, 360, 147], "600 K": [785, 587, 388, 186], "900 K": [846, 647, 450, 258]}, "third": {"300 K": [736, 537, 337, 124], "600 K": [751, 553, 353, 144], "900 K": [781, 582, 384, 182]}}, "conductivity_over_relaxation_time_1e18_per_ohm_m_s": {"300 K": [0.00064, 0.0064, 0.063, 0.54], "600 K": [0.00037, 0.0037, 0.036, 0.32], "900 K": [0.00029, 0.0029, 0.029, 0.26]}, "conductivity_over_relaxation_time_by_axis_1e18_per_ohm_m_s": {"best conducting": {"300 K": [0.00095, 0.0095, 0.093, 0.79], "600 K": [0.00053, 0.0052, 0.052, 0.44], "900 K": [0.00039, 0.0038, 0.038, 0.34]}, "second": {"300 K": [0.00058, 0.0057, 0.057, 0.51], "600 K": [0.00037, 0.0037, 0.036, 0.33], "900 K": [0.00033, 0.0033, 0.033, 0.31]}, "third": {"300 K": [0.00041, 0.0041, 0.04, 0.33], "600 K": [0.00022, 0.0022, 0.021, 0.18], "900 K": [0.00015, 0.0015, 0.015, 0.13]}}, "fermi_level_below_the_valence_band_top_eV": {"300 K": [-0.2, -0.14, -0.08, -0.01], "600 K": [-0.42, -0.3, -0.18, -0.05], "900 K": [-0.64, -0.47, -0.29, -0.09]}, "conductivity_mass_in_electron_masses": {"300 K": [44, 44, 44, 52], "600 K": [76, 76, 77, 89], "900 K": [97, 98, 98, 110]}, "seebeck_mass_in_electron_masses": {"300 K": [7.0, 7.0, 6.9, 5.3], "600 K": [4.1, 4.1, 4.0, 3.4], "900 K": [3.9, 3.9, 3.8, 3.7]}, "highest_power_factor_over_relaxation_time_1e10_W_per_m_K2_s": {"300 K": 1.2, "600 K": 0.88, "900 K": 1.2}, "doping_at_that_power_factor_per_cm3": {"300 K": 5e+20, "600 K": 6e+20, "900 K": 1e+21}, "seebeck_coefficient_at_that_power_factor_microvolt_per_K": {"300 K": 203, "600 K": 204, "900 K": 218}, "gap_of_these_bands_eV": 6.48}, "ground_state": {"method": "r²SCAN", "program": "dft", "energy_above_hull_meV_per_atom": 0, "magnetic_order": "none"}, "notes_on_the_results": {"notes": ["The holes are so heavy that they may hop rather than move in bands, which the calculation assumes.", "The bands are r²SCAN's, corrected by a fit to HSE06's own levels at 36 k-points. Near the edges the fit misses a point that is left out of it by about 1 meV, on average.", "The bands have a gap of 6.48 eV, against a gap of 5.31 eV in r²SCAN with spin–orbit coupling.", "Within 0.3 eV of their top, the valence bands have maxima at Γ (one valley), at the zone-boundary point k = (1, 0, −0.5) (one valley, 0.20 eV lower) and at the zone-boundary point k = (0, 0, 0.5) (one valley, 0.30 eV lower). Here k is in the reciprocal axes of the conventional cell. Valleys with a barrier of under 15 meV between them count as one.", "The highest power factor is sought among the dopings of 10¹⁷ to 10²¹ per cm³ that give the coefficient the carriers' own sign, and leave the Fermi level within 0.5 eV of the gap. At 900 K it is still rising at one of those limits."]}, "run_times": {"this_property": ["r²SCAN+SOC single point with band energies, 5 runs (34 atoms, 36 k-points): from 16 s (bands at 4 k-points) to 72 s (bands at 74 k-points) on 16 vCPUs, summing to 3.6 min.", "Gaussian-process model of a hybrid's correction to the bands, 3 runs: 1 to 2 s each on 4 vCPUs (Intel Xeon), summing to 4 s.", "HSE06+SOC single point with band energies, 4 runs (34 atoms, 15 k-points, light settings): from 60 s (bands at 6 k-points) to 1.7 min (bands at 9 k-points) on 32 vCPUs (AMD EPYC), summing to 5.3 min.", "BoltzTraP2, band interpolation and Boltzmann transport (34 atoms, 10 bands, 93 irreducible k-points): 4 s on 4 vCPUs (Intel Xeon).", "BoltzTraP2, band interpolation and search for valleys (34 atoms, 10 bands, 93 irreducible k-points): 2 s on 4 vCPUs (Intel Xeon).", "Together these used 3.8 vCPU-hours."]}}